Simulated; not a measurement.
{"formula": "PbMoO4", "space_group": "I4_1/a", "property": "the optical frequencies, with the atoms that move in each", "method": {"name": "lattice dynamics at Γ, starting from the crystal as relaxed in r²SCAN+rVV10", "program": "our DFT code", "run_in": "r²SCAN+rVV10", "as_run": ["Our DFT code calculated the vibrations at Γ from displacements in r²SCAN+rVV10, for the relaxed crystal."], "in_general": "The harmonic frequencies at the zone centre of the primitive cell are calculated in the ground state's own method and magnetic order, for a metal or an insulator. They leave out the longitudinal shift, anharmonicity and the rest of the zone, so they can't show that a crystal is stable. Against 15 or more crystals' measurements, r²SCAN's and HSE06's highest frequency was typically 2 or 3% off, more if soft. Our DFT code gives the force constants, or VASP the forces on displaced atoms, from which our own scripts take them. The scripts impose the crystal's symmetry and the acoustic sum rule, and find the modes."}, "notes": ["Our DFT code calculated the vibrations at Γ from displacements in r²SCAN+rVV10, for the relaxed crystal."], "values": {"lowest_optical_vibration_at_Γ_in_cm⁻¹": 66, "highest_vibration_at_Γ_without_the_longitudinal_shift_in_cm⁻¹": 885}, "structure": {"origin_choice": 2, "cell": {"a": 5.428, "c": 11.965}, "sites": [["Pb", "4a", 0, 0.25, 0.125], ["Mo", "4b", 0, 0.25, 0.625], ["O", "16f", 0.1411, 0.0167, 0.707]], "relaxed_in": "r²SCAN+rVV10", "starting_structure": "a measured one from the Crystallography Open Database"}, "notes_on_the_results": {"notes": ["Optical vibrations at Γ in cm⁻¹, each with the element that has the largest share of its kinetic energy: 66 (×2, 97% Pb), 75 (56% Pb), 78 (43% Pb), 81 (43% Pb), 92 (×2, 36% Pb), 108 (×2, 92% O), 114 (×2, 50% Mo), 182 (100% O), 204 (×2, 81% O), 216 (100% O), 254 (85% O), 299 (×2, 81% O), 319 (100% O), 319 (100% O), 357 (97% O), 361 (×2, 93% O), 374 (95% O), 394 (100% O), 760 (×2, 77% O), 766 (81% O), 767 (×2, 76% O), 782 (74% O), 884 (100% O), 885 (100% O). In a polar crystal these are the transverse frequencies.", "Each element's frequency in cm⁻¹, if one of its atoms moved in every primitive cell, all in step, with the other atoms held, as a root mean square over sites and directions: Pb 72, Mo 392 and O 480. The root mean square of all the frequencies at Γ, with the three acoustic ones as zero, is 424 cm⁻¹."]}, "run_times": {"this_calculation": ["Our DFT code, r²SCAN+rVV10 finite-difference Γ-point phonons with their ground state (12 atoms, 75 k-points): 2.2 min on 16 vCPUs (Intel Xeon)."]}}